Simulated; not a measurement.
{"formula": "La2CuS4", "space_group": "P2_1/c", "property": "infrared spectrum", "method": {"name": "r²SCAN, from the harmonic vibrations at Γ and the Born charges", "program": "dft", "known_error": "In our tests of r²SCAN on 200 measured infrared and Raman lines of 41 crystals, half of the frequencies were within 1.6% and nine in ten within 7%, soft ones worst, but no intensity was compared with a measurement."}, "notes": ["By symmetry, the optical modes are 21Ag + 21Bg, seen in Raman spectra alone; and 20Au + 19Bu, seen in infrared spectra alone.", "Only a few kinds of bond are examined in naming a mode's motion, so it may also stretch others.", "The lines are at their harmonic, transverse frequencies. Stability away from Γ wasn't calculated. Intensities are areas, averaged over directions and for a mole of the formula as it's written. A relative one has the largest as 100, and is null where symmetry forbids the line. Brackets give the direction of the field that is absorbed. Only the main shares of the kinetic energy are given.", "The remaining notes are on the crystal's structure and ground state.", "r²SCAN puts Cu's and Ag's filled d levels too high, so such a compound's gap is typically 0.6 to 1.1 eV too narrow, and can close."], "caution": "Some of these results are doubtful; see the notes after them.", "structure": {"cell": {"a": 7.76, "b": 7.584, "c": 10.919, "beta": 104.66}, "sites": [["La", "4e", 0.0295, 0.1251, 0.3249], ["La", "4e", 0.4404, 0.2021, 0.139], ["Cu", "4e", 0.1776, 0.6163, 0.4959], ["S", "4e", 0.0539, 0.2123, 0.5867], ["S", "4e", 0.2527, 0.605, 0.707], ["S", "4e", 0.2903, 0.0675, 0.875], ["S", "4e", 0.3897, 0.5548, 0.0259]], "relaxed_in": "r²SCAN", "starting_structure": "a measured one from the Crystallography Open Database"}, "values": {"infrared_active_lines": 39, "strongest_line_cm-1": 212, "its_intensity_km_per_mol": 359, "total_intensity_km_per_mol": 2827, "highest_polar_longitudinal_frequency_cm-1": 336, "lines": [{"frequency_cm-1": 40, "symmetry": "Bg", "relative_intensity": null, "raman_active": true, "kinetic_energy": "Cu 72%, La 24%"}, {"frequency_cm-1": 43, "symmetry": "Au (∥ b)", "relative_intensity": 2, "raman_active": false, "kinetic_energy": "La 41%, Cu 30%, S 29%"}, {"frequency_cm-1": 45, "symmetry": "Ag", "relative_intensity": null, "raman_active": true, "kinetic_energy": "Cu 92%"}, {"frequency_cm-1": 51, "symmetry": "Bu (⊥ b)", "relative_intensity": 24, "raman_active": false, "kinetic_energy": "S 63%, La 28%"}, {"frequency_cm-1": 54, "symmetry": "Bu (⊥ b)", "relative_intensity": 4, "raman_active": false, "kinetic_energy": "Cu 81%"}, {"frequency_cm-1": 54, "symmetry": "Au (∥ b)", "relative_intensity": 4, "raman_active": false, "kinetic_energy": "Cu 49%, S 38%"}, {"frequency_cm-1": 60, "symmetry": "Bg", "relative_intensity": null, "raman_active": true, "kinetic_energy": "La 62%, Cu 29%"}, {"frequency_cm-1": 63, "symmetry": "Au (∥ b)", "relative_intensity": 0, "raman_active": false, "kinetic_energy": "La 54%, Cu 28%, S 17%"}, {"frequency_cm-1": 63, "symmetry": "Ag", "relative_intensity": null, "raman_active": true, "kinetic_energy": "La 80%"}, {"frequency_cm-1": 71, "symmetry": "Ag", "relative_intensity": null, "raman_active": true, "kinetic_energy": "La 81%"}, {"frequency_cm-1": 72, "symmetry": "Bu (⊥ b)", "relative_intensity": 14, "raman_active": false, "kinetic_energy": "La 73%"}, {"frequency_cm-1": 78, "symmetry": "Au (∥ b)", "relative_intensity": 0, "raman_active": false, "kinetic_energy": "La 91%"}, {"frequency_cm-1": 79, "symmetry": "Ag", "relative_intensity": null, "raman_active": true, "kinetic_energy": "La 76%"}, {"frequency_cm-1": 86, "symmetry": "Bg", "relative_intensity": null, "raman_active": true, "kinetic_energy": "La 83%"}, {"frequency_cm-1": 89, "symmetry": "Au (∥ b)", "relative_intensity": 0, "raman_active": false, "kinetic_energy": "La 89%"}, {"frequency_cm-1": 91, "symmetry": "Ag", "relative_intensity": null, "raman_active": true, "kinetic_energy": "La 83%"}, {"frequency_cm-1": 97, "symmetry": "Bu (⊥ b)", "relative_intensity": 14, "raman_active": false, "kinetic_energy": "La 71%, S 27%"}, {"frequency_cm-1": 102, "symmetry": "Bg", "relative_intensity": null, "raman_active": true, "kinetic_energy": "Cu 55%, S 28%, La 17%"}, {"frequency_cm-1": 102, "symmetry": "Ag", "relative_intensity": null, "raman_active": true, "kinetic_energy": "La 60%, Cu 22%, S 18%"}, {"frequency_cm-1": 105, "symmetry": "Ag", "relative_intensity": null, "raman_active": true, "kinetic_energy": "La 75%, Cu 17%"}, {"frequency_cm-1": 106, "symmetry": "Bu (⊥ b)", "relative_intensity": 23, "raman_active": false, "kinetic_energy": "La 50%, Cu 28%, S 23%"}, {"frequency_cm-1": 106, "symmetry": "Au (∥ b)", "relative_intensity": 0, "raman_active": false, "kinetic_energy": "La 43%, S 35%, Cu 22%"}, {"frequency_cm-1": 107, "symmetry": "Bg", "relative_intensity": null, "raman_active": true, "kinetic_energy": "La 82%"}, {"frequency_cm-1": 109, "symmetry": "Bg", "relative_intensity": null, "raman_active": true, "kinetic_energy": "Cu 48%, S 26%, La 26%"}, {"frequency_cm-1": 113, "symmetry": "Ag", "relative_intensity": null, "raman_active": true, "kinetic_energy": "La 61%, S 27%"}, {"frequency_cm-1": 114, "symmetry": "Au (∥ b)", "relative_intensity": 0, "raman_active": false, "kinetic_energy": "La 52%, S 31%, Cu 17%"}, {"frequency_cm-1": 119, "symmetry": "Bu (⊥ b)", "relative_intensity": 3, "raman_active": false, "kinetic_energy": "Cu 38%, S 33%, La 29%"}, {"frequency_cm-1": 119, "symmetry": "Au (∥ b)", "relative_intensity": 0, "raman_active": false, "kinetic_energy": "La 42%, Cu 36%, S 22%"}, {"frequency_cm-1": 123, "symmetry": "Bg", "relative_intensity": null, "raman_active": true, "kinetic_energy": "La 54%, S 36%"}, {"frequency_cm-1": 123, "symmetry": "Ag", "relative_intensity": null, "raman_active": true, "kinetic_energy": "Cu 48%, S 29%, La 23%"}, {"frequency_cm-1": 131, "symmetry": "Au (∥ b)", "relative_intensity": 8, "raman_active": false, "kinetic_energy": "La 56%, S 27%, Cu 18%"}, {"frequency_cm-1": 136, "symmetry": "Bg", "relative_intensity": null, "raman_active": true, "kinetic_energy": "La 65%, S 34%"}, {"frequency_cm-1": 140, "symmetry": "Au (∥ b)", "relative_intensity": 15, "raman_active": false, "kinetic_energy": "S 70%, Cu 20%"}, {"frequency_cm-1": 141, "symmetry": "Bu (⊥ b)", "relative_intensity": 27, "raman_active": false, "kinetic_energy": "S 53%, La 45%"}, {"frequency_cm-1": 142, "symmetry": "Ag", "relative_intensity": null, "raman_active": true, "kinetic_energy": "S 64%, La 21%, Cu 15%"}, {"frequency_cm-1": 146, "symmetry": "Bu (⊥ b)", "relative_intensity": 4, "raman_active": false, "kinetic_energy": "La 53%, S 33%"}, {"frequency_cm-1": 151, "symmetry": "Bu (⊥ b)", "relative_intensity": 9, "raman_active": false, "kinetic_energy": "La 66%, Cu 24%"}, {"frequency_cm-1": 156, "symmetry": "Bg", "relative_intensity": null, "raman_active": true, "kinetic_energy": "La 86%"}, {"frequency_cm-1": 162, "symmetry": "Bg", "relative_intensity": null, "raman_active": true, "kinetic_energy": "La 62%, S 32%"}, {"frequency_cm-1": 163, "symmetry": "Au (∥ b)", "relative_intensity": 46, "raman_active": false, "kinetic_energy": "S 88%"}, {"frequency_cm-1": 168, "symmetry": "Bu (⊥ b)", "relative_intensity": 60, "raman_active": false, "kinetic_energy": "S 85%"}, {"frequency_cm-1": 171, "symmetry": "Ag", "relative_intensity": null, "raman_active": true, "kinetic_energy": "S 93%"}, {"frequency_cm-1": 182, "symmetry": "Bg", "relative_intensity": null, "raman_active": true, "kinetic_energy": "S 86%"}, {"frequency_cm-1": 190, "symmetry": "Bu (⊥ b)", "relative_intensity": 49, "raman_active": false, "kinetic_energy": "S 85%"}, {"frequency_cm-1": 193, "symmetry": "Au (∥ b)", "relative_intensity": 58, "raman_active": false, "kinetic_energy": "S 85%"}, {"frequency_cm-1": 204, "symmetry": "Bu (⊥ b)", "relative_intensity": 50, "raman_active": false, "kinetic_energy": "S 93%"}, {"frequency_cm-1": 204, "symmetry": "Bg", "relative_intensity": null, "raman_active": true, "kinetic_energy": "S 96%"}, {"frequency_cm-1": 206, "symmetry": "Ag", "relative_intensity": null, "raman_active": true, "kinetic_energy": "S 97%"}, {"frequency_cm-1": 209, "symmetry": "Ag", "relative_intensity": null, "raman_active": true, "kinetic_energy": "S 89%"}, {"frequency_cm-1": 210, "symmetry": "Bg", "relative_intensity": null, "raman_active": true, "kinetic_energy": "S 88%"}, {"frequency_cm-1": 212, "symmetry": "Au (∥ b)", "relative_intensity": 100, "raman_active": false, "kinetic_energy": "S 89%"}, {"frequency_cm-1": 214, "symmetry": "Au (∥ b)", "relative_intensity": 37, "raman_active": false, "kinetic_energy": "S 94%"}, {"frequency_cm-1": 216, "symmetry": "Bu (⊥ b)", "relative_intensity": 85, "raman_active": false, "kinetic_energy": "S 91%"}, {"frequency_cm-1": 218, "symmetry": "Ag", "relative_intensity": null, "raman_active": true, "kinetic_energy": "S 94%"}, {"frequency_cm-1": 218, "symmetry": "Bg", "relative_intensity": null, "raman_active": true, "kinetic_energy": "S 93%"}, {"frequency_cm-1": 223, "symmetry": "Bg", "relative_intensity": null, "raman_active": true, "kinetic_energy": "S 96%"}, {"frequency_cm-1": 226, "symmetry": "Bu (⊥ b)", "relative_intensity": 14, "raman_active": false, "kinetic_energy": "S 93%"}, {"frequency_cm-1": 228, "symmetry": "Au (∥ b)", "relative_intensity": 0, "raman_active": false, "kinetic_energy": "S 91%"}, {"frequency_cm-1": 238, "symmetry": "Ag", "relative_intensity": null, "raman_active": true, "kinetic_energy": "S 95%"}, {"frequency_cm-1": 239, "symmetry": "Bu (⊥ b)", "relative_intensity": 94, "raman_active": false, "kinetic_energy": "S 86%"}, {"frequency_cm-1": 244, "symmetry": "Au (∥ b)", "relative_intensity": 0, "raman_active": false, "kinetic_energy": "S 94%"}, {"frequency_cm-1": 250, "symmetry": "Bg", "relative_intensity": null, "raman_active": true, "kinetic_energy": "S 95%"}, {"frequency_cm-1": 253, "symmetry": "Ag", "relative_intensity": null, "raman_active": true, "kinetic_energy": "S 95%"}, {"frequency_cm-1": 258, "symmetry": "Ag", "relative_intensity": null, "raman_active": true, "kinetic_energy": "S 96%"}, {"frequency_cm-1": 267, "symmetry": "Bu (⊥ b)", "relative_intensity": 0, "raman_active": false, "kinetic_energy": "S 95%"}, {"frequency_cm-1": 269, "symmetry": "Bg", "relative_intensity": null, "raman_active": true, "kinetic_energy": "S 87%"}, {"frequency_cm-1": 281, "symmetry": "Au (∥ b)", "relative_intensity": 11, "raman_active": false, "kinetic_energy": "S 89%"}, {"frequency_cm-1": 285, "symmetry": "Ag", "relative_intensity": null, "raman_active": true, "kinetic_energy": "S 78%, Cu 22%", "motion": "stretches Cu–S"}, {"frequency_cm-1": 287, "symmetry": "Bu (⊥ b)", "relative_intensity": 2, "raman_active": false, "kinetic_energy": "S 87%", "motion": "stretches Cu–S"}, {"frequency_cm-1": 293, "symmetry": "Au (∥ b)", "relative_intensity": 1, "raman_active": false, "kinetic_energy": "S 89%", "motion": "stretches Cu–S"}, {"frequency_cm-1": 299, "symmetry": "Bg", "relative_intensity": null, "raman_active": true, "kinetic_energy": "S 92%"}, {"frequency_cm-1": 317, "symmetry": "Ag", "relative_intensity": null, "raman_active": true, "kinetic_energy": "S 78%, Cu 21%", "motion": "stretches Cu–S"}, {"frequency_cm-1": 319, "symmetry": "Au (∥ b)", "relative_intensity": 0, "raman_active": false, "kinetic_energy": "S 83%, Cu 17%", "motion": "stretches Cu–S"}, {"frequency_cm-1": 323, "symmetry": "Bu (⊥ b)", "relative_intensity": 14, "raman_active": false, "kinetic_energy": "S 83%, Cu 17%", "motion": "stretches Cu–S"}, {"frequency_cm-1": 325, "symmetry": "Bg", "relative_intensity": null, "raman_active": true, "kinetic_energy": "S 79%, Cu 20%", "motion": "stretches Cu–S"}, {"frequency_cm-1": 330, "symmetry": "Ag", "relative_intensity": null, "raman_active": true, "kinetic_energy": "S 91%", "motion": "stretches Cu–S"}, {"frequency_cm-1": 331, "symmetry": "Au (∥ b)", "relative_intensity": 4, "raman_active": false, "kinetic_energy": "S 88%", "motion": "stretches Cu–S"}, {"frequency_cm-1": 332, "symmetry": "Bg", "relative_intensity": null, "raman_active": true, "kinetic_energy": "S 88%", "motion": "stretches Cu–S"}, {"frequency_cm-1": 334, "symmetry": "Bu (⊥ b)", "relative_intensity": 4, "raman_active": false, "kinetic_energy": "S 85%", "motion": "stretches Cu–S"}, {"frequency_cm-1": 462, "symmetry": "Ag", "relative_intensity": null, "raman_active": true, "kinetic_energy": "S 100%", "motion": "stretches S–S"}, {"frequency_cm-1": 463, "symmetry": "Bg", "relative_intensity": null, "raman_active": true, "kinetic_energy": "S 100%", "motion": "stretches S–S"}]}, "ground_state": {"method": "r²SCAN", "program": "dft", "energy_above_hull_meV_per_atom": 1, "magnetic_order": "none"}, "notes_on_the_results": {"notes": ["The second strongest line, at 239 cm⁻¹, is 94% as strong as the strongest, so a small error could make them change places.", "The Born charges, as means over directions and each element's atoms, are 4.34 for La, 0.35 for Cu and −2.26 for S. A line's dipole needn't follow from the mean Born charges, since their principal values run from 3.59 to 5.14 for La and from −3.10 to −0.98 for S.", "The remaining notes are on the crystal's structure and ground state.", "Learned potentials relaxed some other structures of this formula and put them higher, and DFT didn't calculate them, so one may still be lower."]}, "run_times": {"this_property": ["r²SCAN DFPT Γ-point phonons, permittivity and Born charges with their ground state (28 atoms, 24 k-points, further k-points of its own for the field's response): 87 s on 16 vCPUs (AMD EPYC)."]}}